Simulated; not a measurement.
{"material": "amorphous SiO₂/largely crystalline HfO₂ with an oxide layer of Te, at 10.9×10¹⁴ cations/cm²", "family": "thinner and thicker dipole layers between amorphous silica and largely crystalline hafnia", "design": {"dopant": "Te", "codopant": null, "share": 50, "cations": 12}, "added_cations_1e14_per_cm2": {"Te": 10.88}, "method": "Learned potentials made this structure. NEP89 quenched the two films, and PET-MAD relaxed them, and then, with every mass set to 25 u, melted the middle of the stack at 5000 K, held it at 3200 K for 4.5 ps, cooled it to 1400 K in 9 ps and then to 100 K, and relaxed it. r²SCAN at 500 eV (PAW, Γ point, dipole correction) then relaxed it for up to 12 steps, towards 0.12 eV/Å. Atoms tagged 0 stayed where the potentials put them, and those tagged 2 moved as one body. The undoped stacks' and crystalline oxides' values were calculated beforehand in the DFT code, with the same PAW files. A threshold shift is the vacuum step of a blank, which is the same stack with a layer of HfO₂, less this stack's. The blank's layer has as many cations as this one. What HSE06 adds to the blank is taken from a blank with eight. No cell was tested for whether bonds still join the silica to the hafnia.", "check_against_measurements": "At this dose the method failed its check. With La, Al and Y, mean shifts from the blank were 0.37 V off, where predicting no shift gives 0.29, though the three came out in the measured order. From the stack with no layer, which wasn't the check's zero, they were 0.20 V off. The measured values were interpolated or scaled from other doses, and the other elements and quantities are unchecked at this one. No measured shift was compared for Te.", "limits": "There is no silicon channel, gate metal or fixed charge, and the layer was put at the interface by hand. The potentials have no explicit long-range electrostatics. PET-MAD's energies favour large dipoles more than r²SCAN's do, so it probably exaggerates differences between layers. The slab's free faces can set its gap. The melt's height is fixed by an assumed volume for each oxide, which the added thickness mostly repeats.", "note": "This is one small glass. Its step scatters from glass to glass by 0.6 to 1.2 V, depending on the layer, so only the mean of many is a prediction. A state's shares are as the DFT code divides it among the atoms, and another division would give other shares.", "zero_of_the_shifts": "The blank only adds HfO₂ to HfO₂, which should shift nothing, yet its vacuum step lies 0.41 ± 0.05 V from that of the stack with no layer, for an unknown cause. So the zero of these shifts is unsure by about that much, and those from the blank were mostly more negative than the measured ones.", "threshold_shift_of_all_cells_V": {"mean": -0.941, "standard_error": 0.08, "cells": 128, "mean_from_the_stack_with_no_layer": -0.531}, "r2SCAN": {"vacuum_step_hafnia_less_silica_eV": -0.241, "slab_gap_eV": 3.265, "highest_filled_state_shares": {"O": 0.86, "Si": 0.0, "Hf": 0.02, "Te": 0.13}, "lowest_empty_state_shares": {"O": 0.43, "Si": 0.02, "Hf": 0.0, "Te": 0.55}, "threshold_shift_V": -1.415, "largest_force_left_eV_per_angstrom": 0.074, "dopants": {"Te": {"effective_coordination_number": 3.47, "oxygen_bond_angstrom": 1.937, "share_of_its_oxygens_on_Si": 0.22, "share_of_its_oxygens_on_Hf": 0.34}}, "Si_O_Si_bridges": 43, "oxygens_on_one_Si": 11, "O_O_bonds": 0}, "structure_from_the_learned_potentials": {"cell_angstrom": [10.5, 10.5, 32.0], "elements": "O O O O O O O O Si O Si O O O Si O Si O O Si O Si O O Si Si Si O O O Si O O O Si O Si O O O Si O O O O O O O O Si Si Si Si O Si O O O O Si O O Si O Si O Si O O O Si Si Hf O O Hf Hf O O O O Hf O O O O O Hf O Hf O O O O Hf O O Hf O Hf O Hf O O O O O O Hf O O O O Hf Hf Hf O Hf O O Hf O O O Hf O Hf O O O Hf Hf O O Hf O Hf O O O Hf O Hf O Te O O O O O O Te O O O O O O Te O Te Te Te O O Te Te Te Te O O O O O O Te O O O Te", "tags": "001010101101101100101000000111100101010101101000101000101111001110101011212122221212212111121121211212122211222212112122112122122122112111121211111111111111111111111111111111111111", "positions_angstrom": [[5.346, 7.885, 5.628], [6.791, 5.822, 6.029], [8.286, 1.991, 10.367], [0.037, 2.566, 6.844], [4.466, 5.4, 10.784], [3.437, 4.273, 8.263], [7.874, 8.588, 12.247], [1.665, 0.792, 5.876], [3.846, 9.1, 11.41], [6.222, 0.42, 10.27], [1.586, 2.216, 6.638], [7.089, 5.002, 9.867], [10.317, 7.926, 11.261], [2.336, 8.826, 7.375], [7.736, 0.613, 9.685], [2.307, 3.709, 10.395], [7.77, 0.373, 6.477], [4.191, 5.452, 6.005], [8.501, 3.67, 12.473], [1.474, 7.513, 7.851], [3.893, 0.218, 11.44], [8.383, 5.905, 6.298], [7.542, 0.557, 8.072], [5.347, 9.317, 7.825], [9.937, 8.491, 6.088], [5.214, 8.133, 8.939], [2.143, 9.734, 6.013], [6.482, 7.836, 14.326], [5.097, 8.571, 12.304], [4.001, 8.609, 9.869], [0.054, 1.157, 12.925], [5.153, 6.782, 8.024], [8.458, 3.424, 8.164], [6.874, 5.859, 20.955], [2.932, 2.97, 9.078], [2.341, 8.583, 11.747], [5.375, 6.476, 6.427], [8.352, 5.698, 14.325], [8.534, 5.994, 7.923], [1.893, 6.054, 11.588], [9.028, 3.075, 6.666], [0.035, 2.18, 11.64], [9.596, 4.358, 10.189], [8.937, 9.77, 6.178], [9.566, 1.73, 14.067], [9.098, 7.178, 5.552], [3.725, 9.862, 5.572], [1.899, 6.135, 7.071], [8.715, 9.893, 10.169], [8.52, 4.809, 9.034], [6.505, 7.829, 12.699], [2.922, 4.879, 6.832], [5.168, 9.394, 6.196], [10.449, 7.977, 7.543], [9.226, 9.132, 11.529], [0.84, 8.941, 5.309], [6.261, 7.492, 10.016], [10.003, 10.199, 12.469], [9.825, 1.805, 21.785], [2.994, 4.861, 11.355], [6.382, 10.398, 5.763], [2.355, 1.893, 8.025], [1.375, 7.491, 11.01], [4.246, 2.174, 9.673], [4.945, 1.281, 10.802], [8.192, 1.866, 5.969], [0.494, 0.548, 21.689], [2.261, 3.598, 6.04], [1.606, 7.321, 9.426], [8.988, 4.465, 5.814], [9.256, 3.052, 11.148], [6.04, 5.961, 10.653], [3.915, 2.372, 26.266], [0.758, 1.364, 18.624], [2.626, 4.125, 26.636], [0.346, 7.981, 21.396], [1.249, 4.124, 25.166], [0.127, 9.374, 24.869], [7.907, 5.867, 24.675], [7.901, 9.369, 24.674], [5.17, 8.97, 18.266], [3.911, 9.372, 26.266], [3.35, 0.515, 19.035], [5.38, 5.873, 24.868], [5.066, 7.622, 26.687], [4.051, 4.132, 22.746], [2.653, 9.372, 24.683], [5.461, 4.139, 21.146], [7.75, 4.106, 17.199], [0.071, 3.713, 21.284], [0.324, 4.357, 13.769], [7.871, 7.62, 26.627], [9.75, 9.886, 21.711], [2.65, 7.579, 19.013], [1.248, 7.625, 25.168], [1.41, 4.039, 19.73], [2.62, 0.622, 26.637], [3.028, 9.456, 22.584], [1.542, 7.73, 23.054], [3.917, 5.872, 26.264], [1.363, 0.669, 23.098], [6.5, 4.123, 25.161], [7.138, 0.57, 23.006], [10.312, 7.624, 26.691], [5.067, 4.122, 26.688], [2.623, 7.625, 26.639], [3.866, 2.825, 20.606], [9.213, 4.028, 22.817], [9.16, 9.372, 26.258], [2.657, 5.876, 24.682], [0.129, 2.374, 24.87], [5.376, 9.374, 24.871], [5.998, 4.496, 19.025], [9.162, 2.373, 26.259], [5.527, 7.494, 21.411], [8.338, 5.164, 19.023], [5.063, 0.623, 26.69], [2.995, 2.402, 22.546], [7.87, 0.625, 26.623], [10.31, 0.623, 26.687], [1.19, 5.982, 18.903], [2.25, 3.039, 15.405], [7.873, 4.125, 26.636], [6.885, 8.951, 20.884], [6.493, 0.624, 25.158], [7.904, 2.381, 24.675], [7.956, 9.272, 22.494], [0.132, 5.875, 24.874], [10.314, 4.121, 26.689], [9.231, 7.526, 22.502], [1.246, 0.624, 25.166], [9.161, 5.871, 26.261], [3.967, 0.688, 22.69], [9.426, 5.401, 20.779], [6.496, 7.624, 25.157], [1.469, 6.253, 21.026], [2.868, 5.9, 22.479], [4.4, 1.444, 14.554], [4.28, 9.117, 20.878], [2.655, 2.37, 24.684], [8.19, 5.748, 22.521], [5.377, 2.374, 24.87], [7.902, 2.399, 22.53], [6.693, 4.18, 23.0], [7.419, 6.73, 15.596], [6.747, 2.62, 20.993], [10.419, 7.709, 19.45], [3.114, 4.187, 12.854], [4.047, 7.625, 22.826], [6.838, 2.814, 14.552], [4.274, 5.921, 20.934], [9.492, 8.348, 17.773], [1.589, 1.077, 13.464], [8.121, 7.078, 18.263], [1.525, 9.724, 21.158], [6.486, 6.287, 12.18], [10.037, 5.264, 18.062], [2.675, 5.426, 17.613], [6.059, 1.369, 13.688], [0.962, 9.909, 15.912], [8.972, 3.659, 14.34], [2.522, 0.706, 15.112], [1.631, 8.216, 15.378], [9.193, 3.199, 19.55], [5.21, 5.012, 16.267], [3.928, 6.902, 17.852], [2.477, 2.344, 19.151], [5.078, 10.287, 19.549], [9.58, 2.13, 17.973], [0.628, 7.473, 17.04], [8.474, 0.727, 18.29], [3.319, 7.797, 16.229], [6.742, 7.546, 23.048], [1.584, 1.841, 20.972], [8.8, 8.023, 15.831], [2.092, 4.593, 14.476], [5.484, 2.224, 12.044], [2.973, 9.49, 14.401], [1.48, 4.045, 22.818], [5.895, 3.65, 17.288]]}, "structure_after_r2SCAN": {"cell_angstrom": [10.5, 10.5, 32.0], "elements": "O O O O O O O O Si O Si O O O Si O Si O O Si O Si O O Si Si Si O O O Si O O O Si O Si O O O Si O O O O O O O O Si Si Si Si O Si O O O O Si O O Si O Si O Si O O O Si Si Hf O O Hf Hf O O O O Hf O O O O O Hf O Hf O O O O Hf O O Hf O Hf O Hf O O O O O O Hf O O O O Hf Hf Hf O Hf O O Hf O O O Hf O Hf O O O Hf Hf O O Hf O Hf O O O Hf O Hf O Te O O O O O O Te O O O O O O Te O Te Te Te O O Te Te Te Te O O O O O O Te O O O Te", "tags": "001010101101101100101000000111100101010101101000101000101111001110101011212122221212212111121121211212122211222212112122112122122122112111121211111111111111111111111111111111111111", "positions_angstrom": [[5.346, 7.885, 5.628], [6.791, 5.822, 6.029], [8.286, 2.004, 10.338], [0.037, 2.566, 6.844], [4.473, 5.403, 10.769], [3.437, 4.273, 8.263], [7.895, 8.604, 12.21], [1.665, 0.792, 5.876], [3.855, 9.115, 11.401], [6.226, 0.425, 10.259], [1.586, 2.216, 6.638], [7.092, 5.0, 9.86], [10.33, 7.934, 11.232], [2.336, 8.826, 7.375], [7.741, 0.617, 9.685], [2.315, 3.708, 10.395], [7.77, 0.373, 6.477], [4.191, 5.452, 6.005], [8.519, 3.679, 12.419], [1.474, 7.513, 7.851], [3.891, 0.231, 11.401], [8.383, 5.905, 6.298], [7.542, 0.557, 8.072], [5.347, 9.317, 7.825], [9.937, 8.491, 6.088], [5.214, 8.133, 8.939], [2.143, 9.734, 6.013], [6.507, 7.858, 14.29], [5.121, 8.595, 12.269], [4.001, 8.606, 9.86], [0.089, 1.183, 12.867], [5.153, 6.782, 8.024], [8.458, 3.424, 8.164], [7.155, 5.794, 20.64], [2.932, 2.97, 9.078], [2.354, 8.583, 11.737], [5.375, 6.476, 6.427], [8.395, 5.734, 14.223], [8.534, 5.994, 7.923], [1.901, 6.058, 11.566], [9.028, 3.075, 6.666], [0.058, 2.183, 11.561], [9.62, 4.37, 10.154], [8.937, 9.77, 6.178], [9.61, 1.769, 14.0], [9.098, 7.178, 5.552], [3.725, 9.862, 5.572], [1.899, 6.135, 7.071], [8.734, 9.905, 10.146], [8.52, 4.809, 9.034], [6.525, 7.851, 12.673], [2.922, 4.879, 6.832], [5.168, 9.394, 6.196], [10.449, 7.977, 7.543], [9.249, 9.147, 11.508], [0.84, 8.941, 5.309], [6.274, 7.495, 9.996], [10.044, 10.213, 12.428], [10.067, 1.726, 21.484], [3.005, 4.864, 11.355], [6.382, 10.398, 5.763], [2.355, 1.893, 8.025], [1.385, 7.493, 11.003], [4.258, 2.184, 9.653], [4.954, 1.294, 10.79], [8.192, 1.866, 5.969], [0.744, 0.476, 21.373], [2.261, 3.598, 6.04], [1.617, 7.322, 9.417], [8.988, 4.465, 5.814], [9.272, 3.058, 11.112], [6.044, 5.964, 10.648], [4.181, 2.304, 25.956], [0.992, 1.352, 18.31], [2.892, 4.057, 26.326], [0.602, 7.911, 21.11], [1.515, 4.055, 24.856], [0.393, 9.306, 24.56], [8.173, 5.799, 24.365], [8.167, 9.3, 24.365], [5.348, 8.944, 17.919], [4.178, 9.304, 25.957], [3.533, 0.445, 18.741], [5.646, 5.804, 24.558], [5.332, 7.554, 26.377], [4.31, 4.056, 22.449], [2.919, 9.304, 24.373], [5.714, 4.072, 20.853], [7.94, 4.089, 16.95], [0.32, 3.633, 20.99], [0.342, 4.405, 13.658], [8.137, 7.552, 26.318], [10.001, 9.815, 21.4], [2.858, 7.543, 18.656], [1.514, 7.556, 24.858], [1.66, 3.984, 19.433], [2.886, 0.554, 26.328], [3.291, 9.388, 22.277], [1.809, 7.668, 22.744], [4.183, 5.804, 25.954], [1.611, 0.612, 22.783], [6.766, 4.055, 24.851], [7.395, 0.5, 22.691], [10.578, 7.556, 26.381], [5.334, 4.054, 26.378], [2.889, 7.557, 26.329], [4.104, 2.756, 20.296], [9.465, 3.953, 22.507], [9.426, 9.304, 25.949], [2.923, 5.808, 24.372], [0.396, 2.306, 24.56], [5.642, 9.306, 24.561], [6.205, 4.465, 18.75], [9.428, 2.305, 25.95], [5.789, 7.437, 21.091], [8.565, 5.11, 18.779], [5.329, 0.555, 26.38], [3.241, 2.332, 22.246], [8.136, 0.556, 26.314], [10.576, 0.555, 26.378], [1.414, 5.916, 18.617], [2.169, 3.079, 15.345], [8.139, 4.057, 26.327], [7.157, 8.869, 20.566], [6.759, 0.556, 24.848], [8.17, 2.313, 24.366], [8.209, 9.202, 22.181], [0.398, 5.807, 24.565], [10.58, 4.053, 26.38], [9.49, 7.466, 22.211], [1.513, 0.555, 24.856], [9.428, 5.803, 25.952], [4.218, 0.624, 22.384], [9.717, 5.357, 20.497], [6.762, 7.556, 24.848], [1.753, 6.214, 20.717], [3.136, 5.836, 22.171], [4.403, 1.557, 14.529], [4.533, 9.065, 20.552], [2.921, 2.302, 24.374], [8.455, 5.687, 22.224], [5.643, 2.306, 24.56], [8.142, 2.326, 22.216], [6.951, 4.119, 22.683], [7.513, 6.772, 15.515], [7.001, 2.559, 20.669], [10.669, 7.654, 19.148], [3.129, 4.223, 12.857], [4.315, 7.566, 22.51], [6.862, 2.822, 14.507], [4.537, 5.855, 20.636], [9.701, 8.332, 17.527], [1.633, 1.133, 13.376], [8.365, 7.039, 18.027], [1.779, 9.652, 20.856], [6.494, 6.307, 12.163], [10.262, 5.222, 17.776], [2.877, 5.373, 17.292], [6.046, 1.394, 13.68], [1.037, 9.893, 15.691], [9.028, 3.715, 14.267], [2.524, 0.759, 15.035], [1.744, 8.241, 15.066], [9.429, 3.149, 19.246], [5.408, 4.948, 16.023], [4.093, 6.871, 17.468], [2.723, 2.301, 18.85], [5.261, 10.241, 19.205], [9.844, 2.127, 17.647], [0.774, 7.45, 16.687], [8.742, 0.725, 17.889], [3.414, 7.693, 15.854], [6.994, 7.48, 22.733], [1.824, 1.778, 20.659], [8.903, 8.054, 15.632], [2.069, 4.646, 14.447], [5.492, 2.235, 12.024], [3.089, 9.605, 14.28], [1.738, 3.982, 22.501], [6.1, 3.601, 17.034]]}, "run_times": ["melt and quench of 2 cells with the learned potential PET-MAD, 64 runs (180 atoms): 2,871 to 10,060 s each on 4 vCPUs (AMD EPYC, Intel Xeon).", "r²SCAN relaxation, 128 runs (180 atoms): 181 to 1,734 s each on 16 vCPUs (AMD EPYC, Intel Xeon).", "HSE06 single point, 4 runs (180 atoms): 1,315 to 2,470 s each on 16 vCPUs (Intel Xeon)."]}